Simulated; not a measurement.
{"formula": "Ca2BiIrO8", "space_group": "Cmmm", "property": "electric field gradients and quadrupole couplings", "method": {"name": "r²SCAN", "program": "dft", "known_error": "These runs use's own PAW data, which differ from the ground state's."}, "notes": ["Spin–orbit coupling is left out, which can move the gradients at and beside Bi and Ir. In our tests it moved some heavy elements' by next to nothing, and Bi's in Bi₂Se₃ by over half."], "caution": "Some of these results are doubtful; see the notes after them.", "values": {"sites": {"Ca": {"Vzz_1e21_V_per_m2": -1.23, "asymmetry": 0.76, "isotope": "43Ca", "quadrupole_coupling_size_MHz": 1.22, "highest_NQR_line_MHz": 0.245}, "Bi": {"Vzz_1e21_V_per_m2": 55.6, "asymmetry": 0.92, "Vzz_axis": "along b", "isotope": "209Bi", "quadrupole_coupling_size_MHz": 567, "highest_NQR_line_MHz": 87.7}, "Ir": {"Vzz_1e21_V_per_m2": 12.7, "asymmetry": 0.48, "isotope": "191Ir", "quadrupole_coupling_size_MHz": 251, "highest_NQR_line_MHz": 130}, "O1": {"Vzz_1e21_V_per_m2": 12.6, "asymmetry": 0.11, "isotope": "17O", "quadrupole_coupling_size_MHz": 7.78, "highest_NQR_line_MHz": 2.33}, "O2": {"Vzz_1e21_V_per_m2": -2.46, "asymmetry": 0.22, "isotope": "17O", "quadrupole_coupling_size_MHz": 1.52, "highest_NQR_line_MHz": 0.453}, "O3": {"Vzz_1e21_V_per_m2": 8.52, "asymmetry": 0.42, "isotope": "17O", "quadrupole_coupling_size_MHz": 5.27, "highest_NQR_line_MHz": 1.53}}}, "structure": {"cell": {"a": 7.019, "b": 7.233, "c": 6.576}, "sites": [["Ca", "4k", 0, 0, 0.2511], ["Bi", "2b", 0.5, 0, 0], ["Ir", "2c", 0.5, 0, 0.5], ["O", "4g", 0.2117, 0, 0], ["O", "4h", 0.2445, 0, 0.5], ["O", "8n", 0, 0.3232, 0.2778]], "relaxed_in": "r²SCAN", "starting_structure": "a calculated one from the Alexandria database"}, "ground_state": {"method": "r²SCAN", "program": "dft", "energy_above_hull_meV_per_atom": 89, "magnetic_order": "none"}, "notes_on_the_results": {"notes": ["The gradients are for atoms at rest. Vzz is the tensor's principal value of largest size. A coupling is the size of eQVzz/h, for the isotope's tabulated quadrupole moment Q (Stone, IAEA, INDC(NDS)-0833, 2021, and for Bi arXiv:2503.19488). A site's number counts its element's sites in the structure's order.", "By Löwdin's projections in the DFT code, Bi's p orbital along the axis of Vzz holds 0.51 electrons, and the two across it 0.56 each on average. These counts move charge from anions to cations, so they compare only between sites with like neighbours, and to about 0.03 electron. In our tests an imbalance of under 0.2 electron followed the gradient poorly.", "The gradient at Ir is less sure than the known error says.", "Where the asymmetry is near 1, Vzz's sign and axis say little.", "The remaining notes are on the crystal's structure and ground state.", "In r²SCAN, a gap as narrow as this crystal's is often half the real one, or less."]}, "run_times": {"this_property": ["r²SCAN single point with electric field gradients (12 atoms, 216 k-points): 14 s on 4 vCPUs (Intel Xeon).", "r²SCAN single point (12 atoms, 216 k-points): 17 s on 4 vCPUs (AMD EPYC).", "Together these used 2.1 vCPU-minutes."]}}